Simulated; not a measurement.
{"subject": "a clean grain boundary", "material": "Rh (fcc)", "boundary": "Σ31 (651)[-111] symmetric tilt boundary", "method": "Plane-wave PAW DFT in our DFT code, at 0 K, without vibrations or spin–orbit coupling. The cell is a periodic bicrystal of 98 atoms, with two equivalent boundaries about 12 Å apart. r²SCAN relaxed its atoms (to 0.01 eV/Å, from a shaken start in place of the program's test for saddles) and its third vector, with the other two held at r²SCAN's bulk lattice. The boundary's energy is the bicrystal's excess over the perfect crystal, on the same k-points in the plane. The work of separation is the energy to part one boundary into two faces in the same repeat, so it has no plastic work and no larger reconstruction. The faces are as the cut leaves them, and may keep part of the boundary. r²SCAN relaxed the faces on a coarser mesh, and their energy is on the bicrystal's. The values in PBEsol and RPBE are single points on r²SCAN's structures, scaled evenly to each method's own bulk volume. The bicrystal's mesh has 58 k-points, a Gaussian smearing of 0.15 eV is extrapolated to none, and the smooth cutoff's middle is 450 eV in r²SCAN, 450 eV in PBEsol and 450 eV in RPBE. The search for lower electronic states was on for these energies.", "search": "Potentials only proposed the structures. 1,145 trials, many with annealing, varied the grains' slide and the boundary's number of atoms, in repeats of up to 2 coincidence cells. Most ran on the learned potential NEP89, and the learned potential PET-MAD ranked the best. The first two searches, which were independent, ended on the same energy. r²SCAN relaxed 5 candidates, and this is the lowest that ended soundly, or the simplest within 0.003 J/m² plus 0.7% of it. The cut is the weakest that the potential found among 101 flat and wavy ones, with the two weakest compared in r²SCAN.", "lab_check": "This sort missed its lab check, of clean boundaries in metals. The median of three of our higher-energy boundaries stood for a polycrystal. The energies were measured hot, and ours are at 0 K. Works of separation are unchecked.", "our_tests": "These are of samples from all our crystals. Of 62 boundaries searched again, about three times as long and from other seeds, 4 fell by 3 to 5% in energy and no other by over 1%. In 30, grains 1.7 times as thick changed the energy by 1.3% on average (at most 6.5%), and the excess volume by 0.03 Å (10% of its mean). Relaxing 13 again, with no symmetry and the program's own tolerances and test for saddles, left 12 within 0.5%, while one grain of the other transformed. On six, VASP's r²SCAN was within 3% of our DFT code's in the work of separation, and in the energy within 4%, or 0.003 J/m² for a twin of 0.02.", "geometry": {"relation": "The upper grain is the lower one turned by 180° about the boundary's normal.", "disorientation_deg": 17.9, "lower_grain's_directions": {"x": "[-111]", "y": "[4 -7 11]"}, "r²SCAN_lattice_constants_A": [3.801, 3.801, 3.801], "in_series": ["symmetric tilt about [-111], at 17.9° (the tilt angle, which is 0° on (110))"]}, "boundary_energy_J_m2": {"r²SCAN": 1.428, "PBEsol": 1.57, "RPBE": 1.284}, "work_of_separation_J_m2": {"r²SCAN": 3.95, "PBEsol": 4.3, "RPBE": 3.1}, "agreement": "The methods agree on the sign of the boundary's energy, and span 20% of r²SCAN's value. The methods agree on the sign of the work of separation, and span 30% of r²SCAN's value.", "r²SCAN_form": {"about": "A bond joins atoms within 3.24 Å. An atom is disturbed if its nearest shells, of twelve or more atoms, lie, as a root mean square, over a tenth of the shortest bond from their places in either grain. A hole's radius is the distance from its middle to the nearest nucleus. Counts are for one boundary.", "excess_volume_A3_per_A2": 0.28, "repeat_in_coincidence_cells": 1, "repeat's_area_A2": 56.9, "the_boundary's_plane_is": "a mirror", "disturbed_atoms_per_nm2": 31.7, "net_bonds_missing_per_nm2": 17.6, "bonds_cut_in_separation_per_nm2": 52.8, "shortest_distances_A": {"bicrystal": {"Rh–Rh": 2.44}, "bulk": {"Rh–Rh": 2.69}}, "roomiest_hole's_radius_A": {"bicrystal": 2.08, "bulk": 1.9}}, "r²SCAN_sites": {"about": "The 12 most disturbed of the boundary's unlike sites, and then the bulk's.", "columns": ["element", "height_over_the_boundary_A", "in_each_repeat", "bonds", "shortest_bond_A", "mean_bond_A", "voronoi_volume_A3", "bader_charge_e"], "rows": [["Rh", 0.0, 1, 9, 2.44, 2.61, 14.3, -0.02], ["Rh", 0.0, 1, 9, 2.62, 2.72, 16.5, 0.02], ["Rh", 0.0, 1, 11, 2.54, 2.63, 13.3, -0.02], ["Rh", 1.23, 2, 11, 2.46, 2.65, 13.6, -0.02], ["Rh", 0.0, 1, 11, 2.51, 2.8, 15.9, 0.01], ["Rh", 0.0, 1, 12, 2.61, 2.76, 14.8, 0.0], ["Rh", 2.41, 2, 10, 2.44, 2.62, 13.9, 0.0], ["Rh", 1.79, 2, 11, 2.59, 2.73, 15.0, 0.0], ["Rh", 0.0, 1, 12, 2.68, 2.7, 13.9, -0.02], ["Rh", 1.51, 2, 12, 2.66, 2.75, 14.7, -0.01], ["Rh", 2.56, 2, 11, 2.57, 2.67, 14.1, 0.0], ["Rh", 3.34, 2, 11, 2.63, 2.7, 14.7, 0.01], ["Rh", "bulk", null, 12, 2.69, 2.69, 13.7, 0.0]]}, "r²SCAN_other_forms": [{"repeat_in_coincidence_cells": 2, "boundary_energy_J_m2": 1.446, "excess_volume_A3_per_A2": 0.26}, {"repeat_in_coincidence_cells": 1, "boundary_energy_J_m2": 1.495, "excess_volume_A3_per_A2": 0.31}], "r²SCAN_structure": {"about": "The relaxed bicrystal, in Cartesian Å. One boundary lies at z = 12.10, and the other at about 0.", "cell": [[6.583, 0.0, 0.0], [-2.194, 8.639, 0.0], [0.0, 0.0, 24.202]], "atoms": ["Rh 6.14 0.54 0.00", "Rh -0.04 7.73 0.00", "Rh 2.18 6.35 0.00", "Rh 4.37 4.73 0.00", "Rh -0.03 3.17 0.00", "Rh 1.96 1.59 0.00", "Rh 4.38 2.31 1.23", "Rh 2.20 3.87 1.32", "Rh 0.00 5.42 1.37", "Rh 4.38 6.99 1.51", "Rh 2.16 8.43 1.79", "Rh 2.24 1.37 2.41", "Rh 0.02 2.90 2.56", "Rh 4.39 4.47 2.68", "Rh 2.19 6.00 2.83", "Rh -0.02 7.51 3.00", "Rh -0.01 0.39 3.34", "Rh 4.41 1.93 3.76", "Rh 2.20 3.48 3.95", "Rh 0.00 5.02 4.09", "Rh 4.38 6.56 4.26", "Rh 2.18 8.07 4.52", "Rh 2.20 0.96 4.94", "Rh 0.00 2.49 5.16", "Rh 4.39 4.04 5.35", "Rh 2.19 5.58 5.51", "Rh -0.01 7.10 5.71", "Rh 0.00 0.00 6.05", "Rh 4.40 1.54 6.39", "Rh 2.20 3.05 6.59", "Rh 0.00 4.59 6.75", "Rh 4.38 6.15 6.94", "Rh 2.19 7.68 7.16", "Rh 2.21 0.57 7.58", "Rh 0.01 2.08 7.84", "Rh 4.39 3.62 8.01", "Rh 2.19 5.16 8.15", "Rh -0.03 6.70 8.34", "Rh 4.40 8.25 8.76", "Rh 4.41 1.13 9.10", "Rh 2.20 2.64 9.27", "Rh -0.01 4.17 9.42", "Rh 4.37 5.74 9.55", "Rh 2.15 7.27 9.69", "Rh 2.23 0.21 10.31", "Rh 0.01 1.65 10.60", "Rh 4.39 3.21 10.73", "Rh 2.19 4.77 10.79", "Rh 0.01 6.33 10.87", "Rh -1.75 8.10 12.10", "Rh 4.43 0.91 12.10", "Rh 2.21 2.29 12.10", "Rh 0.02 3.91 12.10", "Rh 4.41 5.47 12.10", "Rh 2.42 7.05 12.10", "Rh 0.01 6.33 13.33", "Rh 2.19 4.77 13.42", "Rh 4.39 3.21 13.47", "Rh 0.01 1.65 13.61", "Rh 2.23 0.21 13.89", "Rh 2.15 7.27 14.51", "Rh 4.37 5.74 14.66", "Rh -0.01 4.17 14.79", "Rh 2.20 2.64 14.94", "Rh 4.41 1.13 15.11", "Rh 4.40 8.25 15.45", "Rh -0.03 6.70 15.87", "Rh 2.19 5.16 16.06", "Rh 4.39 3.62 16.19", "Rh 0.01 2.08 16.37", "Rh 2.21 0.57 16.62", "Rh 2.19 7.68 17.04", "Rh 4.38 6.15 17.26", "Rh 0.00 4.59 17.45", "Rh 2.20 3.05 17.61", "Rh 4.40 1.54 17.82", "Rh 0.00 0.00 18.15", "Rh -0.01 7.10 18.49", "Rh 2.19 5.58 18.69", "Rh 4.39 4.04 18.85", "Rh 0.00 2.49 19.04", "Rh 2.20 0.96 19.26", "Rh 2.18 8.07 19.69", "Rh 4.38 6.56 19.94", "Rh 0.00 5.02 20.11", "Rh 2.20 3.48 20.25", "Rh 4.41 1.93 20.44", "Rh -0.01 0.39 20.86", "Rh -0.02 7.51 21.20", "Rh 2.19 6.00 21.37", "Rh 4.39 4.47 21.52", "Rh 0.02 2.90 21.65", "Rh 2.24 1.37 21.79", "Rh 2.16 8.43 22.41", "Rh 4.38 6.99 22.70", "Rh 0.00 5.42 22.83", "Rh 2.20 3.87 22.89", "Rh 4.38 2.31 22.97"]}, "notes_on_the_results": {"doubts": ["In r²SCAN the cleaved cell is spin-polarised."]}, "run_times": ["search for the boundary's low forms, on the learned potential NEP89 (in LAMMPS) and the learned potential PET-MAD, 2 runs: 451 to 1,118 s each on 16 vCPUs (AMD EPYC).", "r²SCAN relaxation of the bulk, in our DFT code (1 atoms): 15 s on 16 vCPUs (AMD EPYC).", "r²SCAN relaxation of one form of the boundary, with single points of it and of the perfect crystal, in our DFT code, 3 runs (94 to 98 atoms): 435 to 711 s each on 16 vCPUs (AMD EPYC, Intel Xeon).", "r²SCAN relaxation of one form of the boundary, with single points of it and of the perfect crystal, in our DFT code, 2 runs (196 to 198 atoms): 707 to 739 s each on 32 vCPUs (AMD EPYC).", "r²SCAN single points of the bicrystal and the perfect crystal, in our DFT code, 2 runs (94 to 98 atoms): 1,412 to 1,509 s each on 16 vCPUs (AMD EPYC, Intel Xeon).", "search for the weakest cut, on the learned potential PET-MAD (98 atoms): 86 s on 16 vCPUs (Intel Xeon).", "r²SCAN relaxation and single point of the cleaved cell, in our DFT code, 2 runs (98 atoms): 4,436 to 4,626 s each on 32 vCPUs (AMD EPYC).", "PBEsol relaxation of the bulk, in our DFT code (1 atoms): 12 s on 16 vCPUs (AMD EPYC).", "PBEsol single points of the bicrystal and the perfect crystal, in our DFT code (98 atoms): 550 s on 16 vCPUs (AMD EPYC).", "PBEsol single point of the cleaved cell, in our DFT code (98 atoms): 381 s on 32 vCPUs (AMD EPYC).", "RPBE relaxation of the bulk, in our DFT code (1 atoms): 13 s on 16 vCPUs (AMD EPYC).", "RPBE single points of the bicrystal and the perfect crystal, in our DFT code (50 atoms): 606 s on 16 vCPUs (AMD EPYC).", "RPBE single point of the cleaved cell, in our DFT code (98 atoms): 991 s on 32 vCPUs (Intel Xeon).", "r²SCAN single points of the bicrystal and the perfect crystal, in our DFT code (198 atoms): 1,678 s on 32 vCPUs (AMD EPYC)."]}